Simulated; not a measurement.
{"formula": "TmZn", "space_group": "Pm-3m", "property": "the elastic constants, and the bulk, shear and Young's moduli", "method": {"name": "small strains, starting from the crystal as relaxed in vdW-DF-cx", "program": "VASP 6.6.1", "run_in": "vdW-DF-cx", "as_run": ["VASP strained the relaxed crystal, in vdW-DF-cx."], "in_general": "The cell is strained slightly along each independent direction, its atoms are relaxed, and the elastic constants are read from the stresses, in the ground state's own method and magnetic order. The moduli are Hill's means for a dense polycrystal at 0 K. They say how a perfect crystal gives at first, and nothing of when it yields or breaks. Our DFT code, VASP or ABINIT gives the forces and stresses, and our own scripts fit the constants to them. Outside our DFT code they also relax the atoms, and they correct VASP's stress for its cutoff.", "caveats": ["Our PAW files hold the 4f electrons of Tm in the core, as those of a trivalent ion, so its 4f moments and levels are left out unless a method treats that shell by name."]}, "notes": ["VASP strained the relaxed crystal, in vdW-DF-cx."], "values": {"bulk_modulus_in_GPa": 72, "shear_modulus_in_GPa": 36, "Young's_modulus_in_GPa": 94}, "structure": {"cell": {"a": 3.467}, "sites": [["Tm", "1a", 0, 0, 0], ["Zn", "1b", 0.5, 0.5, 0.5]], "relaxed_in": "vdW-DF-cx", "starting_structure": "a measured one from the Crystallography Open Database"}, "notes_on_the_results": {"notes": ["Elastic constants in GPa (atoms relaxed under strains of about 2%): C₁₁ = 101, C₁₂ = 57.1, C₄₄ = 50.9.", "A polycrystal, by Hill's mean: bulk modulus 71.8 GPa, shear modulus 36.5 GPa, Young's modulus 93.6 GPa, Poisson's ratio 0.28."]}, "run_times": {"this_calculation": ["The learned potential PET-OMat, finite-difference Hessian to precondition DFT's relaxation, 2 runs (2 atoms): 1 s each on 4 vCPUs (Intel Xeon).", "VASP, vdW-DF-cx relaxation in a fixed cell for the elastic constants, 2 runs (2 atoms, 24×24×24 k-mesh, 1 step): 2.3 to 2.7 min each on 16 vCPUs.", "Together these used 81 vCPU-minutes."]}}